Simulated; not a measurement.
{"formula": "Mg6Ge2Si", "space_group": "Immm", "property": "band gap", "method": {"name": "HSE06, without phonons or spin–orbit coupling, but for the values that name the coupling", "program": "dft"}, "notes": ["HSE06's band edges were sought on its k-mesh, at points where the ground state's bands lie at or near their edges, and where its own levels pointed to a narrower gap. So a place that symmetry doesn't fix is usually taken from those bands, and is only rough.", "In our tests on 16 gaps under 4 eV, HSE06 with the coupling was 0.2 eV narrower than measured on average, and it can be 1 eV narrower in an ionic crystal.", "Coordinates of k are in the reciprocal axes of the conventional cell."], "values": {"band_gap_eV": 0.52, "gap_type": "indirect", "valence_top_at": "Γ", "conduction_bottom_at": "zone-boundary point k = (0.5, 0, 0.5)", "least_direct_gap_eV": 0.79, "least_direct_gap_at": "near k = (0, 0, 0.93)", "band_gap_with_spin_orbit_eV": 0.47}, "structure": {"cell": {"a": 4.495, "b": 6.357, "c": 13.485}, "sites": [["Mg", "4g", 0, 0.2509, 0], ["Mg", "8l", 0, 0.2495, 0.3338], ["Ge", "4i", 0, 0, 0.1667], ["Si", "2c", 0.5, 0.5, 0]], "relaxed_in": "r²SCAN", "starting_structure": "a calculated one from the Materials Project"}, "ground_state": {"method": "r²SCAN", "program": "dft", "energy_above_hull_meV_per_atom": 0, "band_gap_eV": 0.43, "magnetic_order": "none"}, "notes_on_the_results": {"notes": ["The gap with spin–orbit coupling is HSE06's, less the 0.05 eV that the coupling takes from the gap in r²SCAN on this structure."], "on_the_method": {"known_error": "In our tests on 27 semiconductors to which it gave under 1 eV, HSE06 missed the measured gap by 0.2 eV on average."}}, "run_times": {"this_property": ["HSE06 single point with band energies (9 atoms, 72 k-points, bands at 2 k-points): 11 s on 16 vCPUs (AMD EPYC).", "r²SCAN+SOC single point with band energies (9 atoms, 72 k-points, with a search for the band edges over many further k-points): 9 s on 16 vCPUs (AMD EPYC).", "Together these used 5.3 vCPU-minutes.", "Of these, the runs added for a study of the band edges with spin–orbit coupling (methods run: r²SCAN+SOC) used 2.4 vCPU-minutes.", "A calculation may also rest on runs that weren't added for it."]}}